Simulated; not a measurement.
{"formula": "BaTi3(BO3)4", "space_group": "C2", "property": "a calculation that gave no result", "of": {"calculation": "piezoelectricity"}, "method": {"name": "piezoelectricity, for the crystal as relaxed in r²SCAN+U (U = 1.4 eV on Ti)", "program": "dft"}, "notes": ["Perturbation theory here doesn't take r²SCAN+U with spin. So this calculation moves atoms for the vibrations and the Born charges, and takes the electronic permittivity from HSE06, or failing that from PBEsol. It also repeats the whole in PBEsol, for comparison.", "The remaining notes are on the crystal's structure and ground state.", "r²SCAN+U can choose the wrong magnetic order, or give one to a crystal that really has none.", "A U can give moments to a compound with one d electron that really has none, as it does the metal SrVO₃, and VO₂, whose ions really pair.", "With a U, an order of the d orbitals can distort a crystal far more than it really does."], "caution": "The crystal's structure or ground state is in some doubt; see the notes after the results.", "structure": {"cell": {"a": 7.783, "b": 9.63, "c": 6.251, "beta": 112.01}, "sites": [["Ba", "2a", 0, 0, 0], ["Ti", "2a", 0, 0.4415, 0], ["Ti", "4c", 0.2253, 0.7708, 0.5589], ["B", "2b", 0, 0.0514, 0.5], ["B", "2b", 0, 0.4935, 0.5], ["B", "4c", 0.2194, 0.7168, 0.0628], ["O", "2b", 0, 0.6349, 0.5], ["O", "2b", 0, 0.9065, 0.5], ["O", "4c", 0.0603, 0.4209, 0.346], ["O", "4c", 0.104, 0.1196, 0.4014], ["O", "4c", 0.1806, 0.5758, 0.0287], ["O", "4c", 0.1835, 0.7886, 0.224], ["O", "4c", 0.1988, 0.2825, 0.0749]], "relaxed_in": "r²SCAN+U (U = 1.4 eV on Ti)", "starting_structure": "a calculated one from the Alexandria database"}, "ground_state": {"method": "r²SCAN+U", "program": "dft", "energy_above_hull_meV_per_atom": 38, "magnetic_order": "antiferromagnetic", "kind_of_order_is_decided_in_this_method": false}, "notes_on_the_results": {"notes": ["Under a small strain the magnetic atoms' orbitals changed their filling, so the response couldn't be followed.", "The remaining notes are on the crystal's structure and ground state.", "The crystal's relaxation began in space group R32 with 20 atoms in the primitive cell, and didn't keep that symmetry.", "Against the structure on which the magnetic orders were first compared, the lowest one's relaxation strains the crystal by up to 1.3% and shifts atoms by up to 0.09 Å."]}, "run_times": {"this_calculation": ["r²SCAN+U finite-difference Γ-point phonons with their ground state (40 atoms, 96 k-points, spin-polarised): 4.8 h on 16 vCPUs (Intel Xeon).", "r²SCAN+U single point with Berry-phase polarisation, 73 runs (40 atoms, spin-polarised): from 49 s (144 k-points) to 12 min (256 k-points) on 16 vCPUs, summing to 5.4 h.", "HSE06 single point (40 atoms, 24 k-points, spin-polarised): 23 min on 16 vCPUs (Intel Xeon).", "HSE06 DFPT permittivity and Born charges with their ground state (40 atoms, 24 k-points, further k-points of its own for the field's response, spin-polarised): 23 min on 32 vCPUs (Intel Xeon).", "Together these used 181 vCPU-hours."]}}